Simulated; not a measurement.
{"formula": "C9H7ClN2O2", "space_group": "P-1", "property": "electric field gradients and quadrupole couplings", "method": {"name": "r²SCAN+rVV10", "program": "dft", "known_error": "In our tests on 74 crystals, 83 quadrupole couplings of various elements lay typically 10% from the measured ones, and within 25% four times in five, though small ones can be far off."}, "notes": ["The gradients are for atoms at rest. Vzz is the tensor's principal value of largest size. A coupling is the size of eQVzz/h, for the isotope's tabulated quadrupole moment Q (Stone, IAEA, INDC(NDS)-0833, 2021). A site's number counts its element's sites in the structure's order.", "Our tests had no ²H, and no ¹⁴N in a molecule. Where water or a CH₃, NH₃ or NH₄ group turns, a measured coupling is an average, and can be far smaller."], "caution": "Some of these results are doubtful; see the notes after them.", "values": {"sites": {"C1": {"Vzz_1e21_V_per_m2": 2.48, "asymmetry": 0.92}, "C2": {"Vzz_1e21_V_per_m2": 2.76, "asymmetry": 0.3}, "C3": {"Vzz_1e21_V_per_m2": 2.06, "asymmetry": 0.56}, "C4": {"Vzz_1e21_V_per_m2": -2.52, "asymmetry": 0.35}, "C5": {"Vzz_1e21_V_per_m2": -2.42, "asymmetry": 0.17}, "C6": {"Vzz_1e21_V_per_m2": 2.87, "asymmetry": 0.75}, "C7": {"Vzz_1e21_V_per_m2": 2.69, "asymmetry": 0.38}, "C8": {"Vzz_1e21_V_per_m2": 3.4, "asymmetry": 0.26}, "C9": {"Vzz_1e21_V_per_m2": 3.16, "asymmetry": 0.96}, "H1": {"Vzz_1e21_V_per_m2": 2.6, "asymmetry": 0.05, "isotope": "2H", "quadrupole_coupling_size_MHz": 0.18, "highest_NQR_line_MHz": 0.137}, "H2": {"Vzz_1e21_V_per_m2": 2.85, "asymmetry": 0.1, "isotope": "2H", "quadrupole_coupling_size_MHz": 0.197, "highest_NQR_line_MHz": 0.153}, "H3": {"Vzz_1e21_V_per_m2": 3.15, "asymmetry": 0.01, "isotope": "2H", "quadrupole_coupling_size_MHz": 0.217, "highest_NQR_line_MHz": 0.163}, "H4": {"Vzz_1e21_V_per_m2": 2.85, "asymmetry": 0.05, "isotope": "2H", "quadrupole_coupling_size_MHz": 0.197, "highest_NQR_line_MHz": 0.15}, "H5": {"Vzz_1e21_V_per_m2": 3.39, "asymmetry": 0.17, "isotope": "2H", "quadrupole_coupling_size_MHz": 0.235, "highest_NQR_line_MHz": 0.186}, "H6": {"Vzz_1e21_V_per_m2": 2.65, "asymmetry": 0.06, "isotope": "2H", "quadrupole_coupling_size_MHz": 0.183, "highest_NQR_line_MHz": 0.14}, "H7": {"Vzz_1e21_V_per_m2": 2.8, "asymmetry": 0.05, "isotope": "2H", "quadrupole_coupling_size_MHz": 0.194, "highest_NQR_line_MHz": 0.148}, "O1": {"Vzz_1e21_V_per_m2": -21.1, "asymmetry": 0.86, "isotope": "17O", "quadrupole_coupling_size_MHz": 13.0, "highest_NQR_line_MHz": 3.53}, "O2": {"Vzz_1e21_V_per_m2": -20.9, "asymmetry": 0.9, "isotope": "17O", "quadrupole_coupling_size_MHz": 12.9, "highest_NQR_line_MHz": 3.47}, "N1": {"Vzz_1e21_V_per_m2": 1.91, "asymmetry": 0.99, "isotope": "14N", "quadrupole_coupling_size_MHz": 0.942, "highest_NQR_line_MHz": 0.941}, "N2": {"Vzz_1e21_V_per_m2": -7.83, "asymmetry": 0.53, "isotope": "14N", "quadrupole_coupling_size_MHz": 3.87, "highest_NQR_line_MHz": 3.42}, "Cl": {"Vzz_1e21_V_per_m2": 35.3, "asymmetry": 0.1, "Vzz_axis": "towards a neighbouring C", "isotope": "35Cl", "quadrupole_coupling_size_MHz": 69.8, "highest_NQR_line_MHz": 34.9}}}, "structure": {"cell": {"a": 5.966, "b": 8.255, "c": 10.131, "alpha": 114.44, "beta": 95.24, "gamma": 97.87}, "sites": [["C", "2i", 0.0032, 0.3349, 0.2928], ["C", "2i", 0.0334, 0.7433, 0.6069], ["C", "2i", 0.1868, 0.7, 0.8165], ["C", "2i", 0.2291, 0.3006, 0.9231], ["C", "2i", 0.2346, 0.4021, 0.0499], ["C", "2i", 0.2404, 0.5258, 0.2033], ["C", "2i", 0.2425, 0.8536, 0.6195], ["C", "2i", 0.3904, 0.8089, 0.8287], ["C", "2i", 0.4168, 0.8874, 0.7307], ["H", "2i", 0.114, 0.6122, 0.2096], ["H", "2i", 0.1707, 0.6414, 0.8938], ["H", "2i", 0.2245, 0.2144, 0.8099], ["H", "2i", 0.2597, 0.9117, 0.5421], ["H", "2i", 0.334, 0.458, 0.3784], ["H", "2i", 0.4088, 0.6149, 0.2476], ["H", "2i", 0.4685, 0.1667, 0.086], ["O", "2i", 0.0988, 0.2163, 0.5953], ["O", "2i", 0.333, 0.3754, 0.5232], ["N", "2i", 0.141, 0.2839, 0.5098], ["N", "2i", 0.2032, 0.437, 0.2989], ["Cl", "2i", 0.3263, 0.9697, 0.2466]], "relaxed_in": "r²SCAN+rVV10", "starting_structure": "a measured one from the Crystallography Open Database"}, "ground_state": {"method": "r²SCAN+rVV10", "program": "dft", "energy_above_hull_meV_per_atom": 522, "magnetic_order": "none"}, "notes_on_the_results": {"notes": ["By Löwdin's projections, Cl's p orbital along the axis of Vzz holds 1.27 electrons, and the two across it 1.94 each on average. These counts move charge from anions to cations, so they compare only between sites with like neighbours, and to about 0.03 electron. In our tests such counts followed large changes of a gradient, but not always those of about 10%.", "Where the asymmetry is near 1, Vzz's sign and axis say little.", "The remaining notes are on the crystal's structure and ground state.", "Its volume ends 7% smaller than in the measured structure from which it began. The calculation leaves out thermal and zero-point expansion.", "In our tests on crystals of molecules, so narrow a gap in r²SCAN+rVV10 was typically 25 to 40% narrower than HSE06's, which may itself be too narrow."]}, "run_times": {"this_property": ["r²SCAN+rVV10 single point with electric field gradients (42 atoms, 96 k-points): 23 s on 16 vCPUs (AMD EPYC).", "r²SCAN+rVV10 single point (42 atoms, 96 k-points): 34 s on 16 vCPUs (AMD EPYC).", "Together these used 15 vCPU-minutes."]}}